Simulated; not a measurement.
{"formula": "Sr7SnP6", "space_group": "Ibam", "property": "spin–orbit splittings at the band edges", "method": {"name": "r²SCAN with spin–orbit coupling", "program": "dft", "known_error": "In our tests on 11 semiconductors with no atom heavier than tellurium, r²SCAN's split-off energies were typically 5% under the measured ones (in Carrier and Wei, arXiv:cond-mat/0403409), while its gaps are usually too narrow, and its spin splittings have had only one test against measurement (Sakano et al., arXiv:1205.3005)."}, "notes": ["The bands, and so the gap, were made self-consistent with spin–orbit coupling, with no atom moved.", "The crystal has an inversion, which with time reversal keeps every level twofold, so no band's spins are split.", "Coordinates of k are in the reciprocal axes of the conventional cell.", "The remaining notes are on the crystal's structure and ground state.", "The gap in r²SCAN+rVV10 is typically 20 to 30% too narrow, by our tests."], "values": {"r²SCAN_gap_without_the_coupling_eV": 1.38, "r²SCAN_gap_with_the_coupling_eV": 1.38, "valence_top_at": "zone-boundary point k = (0.5, 0.5, 0)", "conduction_bottom_at": "Γ", "valence_spin_splitting_meV": 0, "valence_spin_splitting_coefficient_α_eV_Å": 0, "conduction_spin_splitting_meV": 0, "conduction_spin_splitting_coefficient_α_eV_Å": 0}, "structure": {"cell": {"a": 7.906, "b": 14.343, "c": 15.444}, "sites": [["Sr", "4a", 0, 0, 0.25], ["Sr", "8j", 0.2165, 0.0486, 0], ["Sr", "16k", 0.1222, 0.2848, 0.1301], ["Sn", "4b", 0.5, 0, 0.25], ["P", "8j", 0.1104, 0.8442, 0], ["P", "16k", 0.2008, 0.3868, 0.3191]], "relaxed_in": "r²SCAN+rVV10", "starting_structure": "a calculated one from the Alexandria database"}, "ground_state": {"method": "r²SCAN+rVV10", "program": "dft", "energy_above_hull_meV_per_atom": 89, "magnetic_order": "none"}, "notes_on_the_results": {"notes": ["Without the coupling, neither edge is a threefold level that lies clear of the other bands, so no split-off energy is given."]}, "run_times": {"this_property": ["r²SCAN single point (28 atoms, 16 k-points): 20 s on 4 vCPUs (AMD EPYC).", "r²SCAN single point (28 atoms, 45 k-points): 12 s on 16 vCPUs (AMD EPYC).", "r²SCAN single point with band energies, 2 runs (28 atoms, 16 k-points): 22 s (bands at 20 k-points) and 27 s (bands at 49 k-points) on 16 vCPUs (AMD EPYC).", "r²SCAN+SOC single point with band energies (28 atoms, 16 k-points, with a search for the band edges over many further k-points): 39 s on 16 vCPUs (AMD EPYC).", "Together these used 28 vCPU-minutes."]}}